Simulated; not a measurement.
{"formula": "Ca2Pt4Ga3Al", "space_group": "P-4m2", "property": "electric field gradients and quadrupole couplings", "method": {"name": "r²SCAN", "program": "dft", "known_error": "These runs use's own PAW data, which differ from the ground state's."}, "notes": ["The gradients are for atoms at rest. Vzz is the tensor's principal value of largest size. A coupling is the size of eQVzz/h, for the isotope's tabulated quadrupole moment Q (Stone, IAEA, INDC(NDS)-0833, 2021). A site's number counts its element's sites in the structure's order.", "Spin–orbit coupling is left out, which can move the gradients at and beside Pt. In our tests it moved some heavy elements' by next to nothing, and Bi's in Bi₂Se₃ by over half."], "caution": "Some of these results are doubtful; see the notes after them.", "values": {"sites": {"Ca": {"Vzz_1e21_V_per_m2": 1.25, "asymmetry": 0.18, "isotope": "43Ca", "quadrupole_coupling_size_MHz": 1.24, "highest_NQR_line_MHz": 0.264}, "Pt1": {"Vzz_1e21_V_per_m2": 10.3, "asymmetry": 0.0, "Vzz_axis": "along c"}, "Pt2": {"Vzz_1e21_V_per_m2": 10.1, "asymmetry": 0.0, "Vzz_axis": "along c"}, "Pt3": {"Vzz_1e21_V_per_m2": -13.8, "asymmetry": 0.15, "Vzz_axis": "along c (towards a neighbouring Ga)"}, "Ga1": {"Vzz_1e21_V_per_m2": -2.29, "asymmetry": 0.0, "isotope": "69Ga", "quadrupole_coupling_size_MHz": 9.49, "highest_NQR_line_MHz": 4.74}, "Ga2": {"Vzz_1e21_V_per_m2": -5.97, "asymmetry": 0.01, "isotope": "69Ga", "quadrupole_coupling_size_MHz": 24.7, "highest_NQR_line_MHz": 12.3}, "Al": {"Vzz_1e21_V_per_m2": -1.26, "asymmetry": 0.0, "isotope": "27Al", "quadrupole_coupling_size_MHz": 4.46, "highest_NQR_line_MHz": 1.34}}}, "structure": {"cell": {"a": 4.124, "c": 10.874}, "sites": [["Ca", "2g", 0, 0.5, 0.248], ["Pt", "1a", 0, 0, 0], ["Pt", "1b", 0.5, 0.5, 0], ["Pt", "2g", 0, 0.5, 0.6354], ["Ga", "1c", 0.5, 0.5, 0.5], ["Ga", "2g", 0, 0.5, 0.8658], ["Al", "1d", 0, 0, 0.5]], "relaxed_in": "r²SCAN", "starting_structure": "a calculated one from the Alexandria database"}, "ground_state": {"method": "r²SCAN", "program": "dft", "energy_above_hull_meV_per_atom": 0, "magnetic_order": "none"}, "notes_on_the_results": {"notes": ["By Löwdin's projections in the DFT code, Pt1's d orbitals hold 9.00 electrons, and dxy + dx²−y² − (dxz + dyz)/2 − dz² is −0.08, with z along the axis of Vzz; Pt2's d orbitals hold 9.00 electrons, and dxy + dx²−y² − (dxz + dyz)/2 − dz² is −0.08, with z along the axis of Vzz; Pt3's d orbitals hold 9.07 electrons, and dxy + dx²−y² − (dxz + dyz)/2 − dz² is +0.06, with z along the axis of Vzz. These counts move charge from anions to cations, so they compare only between sites with like neighbours, and to about 0.03 electron. A positive imbalance makes Vzz more positive, but uneven p orbitals, which aren't counted, often outweigh it.", "The gradient at Pt1, Pt2 and Pt3 is what is left of large parts that cancel.", "At Ca, Ga1, Ga2 and Al, a coarser mesh of k-points may change the gradient by up to a quarter, or by 0.04 × 10²¹ V/m² where it is small.", "We haven't compared a gradient at Pt1, Pt2 and Pt3 with measurement, so the known error doesn't cover it."]}, "run_times": {"this_property": ["r²SCAN single point with electric field gradients (10 atoms, 2,250 k-points): 3.9 min on 4 vCPUs (Intel Xeon).", "r²SCAN single point with electric field gradients on a coarser k-mesh as a check (10 atoms, 968 k-points): 56 s on 4 vCPUs (Intel Xeon).", "r²SCAN single point (10 atoms, 486 k-points): 38 s on 4 vCPUs (AMD EPYC).", "Together these used 22 vCPU-minutes."]}}